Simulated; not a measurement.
{"formula": "Cu2HfSe3", "space_group": "C2/m", "property": "point defect", "of": {"defect": "Al on Hf's site"}, "method": {"name": "HSE06 supercell at one k-point, with the atoms held where r²SCAN left them after a search in PBEsol, and corrected for its size", "program": "VASP 6.6.1, with our DFT code for the band gap and the permittivities, and pydefect 0.10.1 for the correction"}, "notes": ["Charges from +3 to −1 were calculated, in a supercell of 48 atoms whose images lie 10.3 Å apart. There, at one mean-value k-point, away from Γ, VASP relaxed 14 defect structures with PBEsol, and then, with r²SCAN, the best at each charge that the defect held. A relaxation stops, often at its first step in the second functional, once it is predicted to gain under 4 meV more in the first or 8 meV in the second, and that gain is counted. One that runs out of steps may have up to 50 meV left. The size correction (after Kumagai and Oba) uses a static permittivity of 10 to 22 by axis.", "Only the nearest neighbours are listed, so longer bonds may be left out.", "The remaining notes are on the crystal's structure and ground state.", "r²SCAN puts Cu's and Ag's filled d levels too high, so such a compound's gap is typically 0.6 to 1.1 eV too narrow, and can close."], "caution": "Some of these results are doubtful; see the notes after them.", "structure": {"cell": {"a": 19.151, "b": 3.855, "c": 6.842, "beta": 96.83}, "sites": [["Cu", "4i", 0.045, 0, 0.1596], ["Cu", "4i", 0.2906, 0, 0.5587], ["Hf", "4i", 0.3524, 0, 0.9525], ["Se", "4i", 0.0848, 0, 0.8328], ["Se", "4i", 0.2459, 0, 0.2153], ["Se", "4i", 0.4161, 0, 0.6451]], "relaxed_in": "r²SCAN", "starting_structure": "a calculated one, made by putting other elements into a structure from the Materials Project or the Crystallography Open Database and relaxing it with the learned potential PET-OMat"}, "values": {"host_band_gap_eV": 1.27, "stable_charges": [0, -1], "transition_levels": [{"charges": "0/-1", "above_valence_band_eV": null, "below_conduction_band_eV": null}]}, "ground_state": {"method": "r²SCAN", "program": "our DFT code", "energy_above_hull_meV_per_atom": 0, "magnetic_order": "none"}, "notes_on_the_results": {"notes": ["VASP then ran HSE06 on three of the defect's structures and on the perfect cell, with the atoms held. Those are the states that were stable in r²SCAN or might become so, and the hybrid hasn't tested any other charge. The valence-band top is the perfect cell's highest level, moved by r²SCAN's step from its k-point to the true top, and the gap of 1.3 eV is HSE06's by our DFT code. These values leave out spin–orbit coupling, which narrows the ground state's gap by 0.04 eV.", "A carrier is widely spread in the hybrid. In so small a cell its exchange with itself and the size correction then make its level too deep, so that isn't settled. In our tests such acceptors came out 0.15 to 0.35 eV deeper than measured.", "As the Fermi level rises through the gap, the defect's charge goes from 0 to −1. (0/−1) isn't settled, and came out 0.13 eV above the valence-band top and 1.14 eV below the conduction-band bottom. No positive state was found to be stable in the gap (though the crossing (+1/0) lies only 0.06 eV inside the valence band).", "Counting from the valence-band top, the study from r²SCAN's energies, in the same gap, has (0/−1) not settled.", "At a charge of −1, it has 4 Se at 2.42 to 2.77 Å and 3 Cu at 2.67 to 2.96 Å, where Hf had 6 Se at 2.55 to 2.87 Å and 3 Cu at 2.81 to 2.92 Å (of which 2 Se are now 3.16 Å away), and lies 0.3 Å off the site. At a charge of 0, with one unpaired electron and 32% of the atoms' spin on one Se and two Cu, it has 4 Se at 2.45 to 2.76 Å and 3 Cu at 2.67 to 3.02 Å, where Hf had 6 Se at 2.55 to 2.87 Å and 3 Cu at 2.81 to 2.92 Å (of which 2 Se are now 3.11 to 3.16 Å away).", "At a charge of 0 a carrier has a wide orbital, which in so small a cell gains up to 0.13 eV too much by exchange with itself, so it may be bound that much less."], "on_the_method": {"known_error": "Only two deep acceptors' levels were checked, which were 0.06 and 0.13 eV deeper than measured."}}, "run_times": {"this_property": ["Our DFT code, r²SCAN single point (12 atoms, 36 k-points): 31 s on 4 vCPUs (Intel Xeon).", "Our DFT code, HSE06 single point with band energies (12 atoms, 64 k-points, bands at 3 k-points): 5.1 min on 16 vCPUs (Intel Xeon).", "Our DFT code, r²SCAN single point with band energies (12 atoms, 100 k-points, bands at 4 k-points): 23 s on 4 vCPUs (Intel Xeon).", "Our DFT code, r²SCAN DFPT Γ-point phonons, permittivity and Born charges with their ground state (12 atoms, 135 k-points, 600-point k-mesh for the density and further k-points of its own for the field's response): 11 min on 16 vCPUs (Intel Xeon).", "pydefect, finite-size charge corrections, 20 runs: 1 to 3 s each on 4 vCPUs, summing to 40 s.", "Its runs, timed or not, include those on the perfect crystal, and the semilocal search for the defect's structures."]}}